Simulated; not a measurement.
{"formula": "Zn2SiO4", "space_group": "R-3", "property": "Seebeck coefficient against doping and temperature", "of": {"carriers": "electrons"}, "method": {"name": "Boltzmann equation at a constant relaxation time, on r²SCAN's bands with spin–orbit coupling", "program": "The DFT code and BoltzTraP2 26.3.1"}, "notes": ["BoltzTraP2 interpolated the bands from 73 k-points that symmetry leaves distinct, and misses further points near the edges by about 2 meV.", "Each mass is that of one parabolic band with as many electrons and the same conductivity or Seebeck coefficient.", "The values without an axis are for grains of all orientations side by side.", "While one sign of carrier conducts, the coefficient depends on how the relaxation time changes with energy, and not on its length. The second set of values has scattering in proportion to the density of states, which in doped crystals missed measurements by more, nearly always falling short, and sometimes had the wrong sign.", "The highest power factor is sought among the dopings of 10¹⁷ to 10²¹ per cm³ that give the coefficient the carriers' own sign, and leave the Fermi level within 0.5 eV of the gap.", "Doping only moves the Fermi level in the static crystal's bands, which is crude at 10²¹ per cm³. Phonon drag and polarons are left out, and whether the crystal can be so doped or so heated isn't calculated.", "The remaining notes are on the crystal's structure and ground state.", "The gap in r²SCAN is typically 20 to 30% too narrow, by our tests."], "caution": "Some of these results are doubtful; see the notes after them.", "values": {"net_doping_per_cm3": [1e+18, 1e+19, 1e+20, 1e+21], "seebeck_coefficient_microvolt_per_K": {"300 K": [-372, -184, -55, null], "600 K": [-462, -268, -102, null], "900 K": [-516, -319, -141, null]}, "seebeck_coefficient_with_scattering_by_density_of_states_microvolt_per_K": {"300 K": [-323, -143, -35, null], "600 K": [-413, -222, -68, null], "900 K": [-465, -270, -99, null]}, "seebeck_coefficient_by_axis_microvolt_per_K": {"a": {"300 K": [-372, -184, -55, null], "600 K": [-462, -268, -102, null], "900 K": [-516, -319, -141, null]}, "c": {"300 K": [-372, -184, -55, null], "600 K": [-462, -268, -102, null], "900 K": [-516, -320, -141, null]}}, "conductivity_over_relaxation_time_1e18_per_ohm_m_s": {"300 K": [0.071, 0.71, 6.7, null], "600 K": [0.069, 0.69, 6.6, null], "900 K": [0.067, 0.67, 6.5, null]}, "conductivity_over_relaxation_time_by_axis_1e18_per_ohm_m_s": {"a": {"300 K": [0.07, 0.69, 6.6, null], "600 K": [0.068, 0.67, 6.5, null], "900 K": [0.066, 0.66, 6.3, null]}, "c": {"300 K": [0.074, 0.74, 7.0, null], "600 K": [0.072, 0.72, 6.9, null], "900 K": [0.07, 0.7, 6.8, null]}}, "fermi_level_above_the_conduction_band_bottom_eV": {"300 K": [-0.04, 0.03, 0.19, null], "600 K": [-0.15, -0.02, 0.18, null], "900 K": [-0.27, -0.08, 0.16, null]}, "conductivity_mass_in_electron_masses": {"300 K": [0.4, 0.4, 0.42, null], "600 K": [0.41, 0.41, 0.43, null], "900 K": [0.42, 0.42, 0.44, null]}, "seebeck_mass_in_electron_masses": {"300 K": [0.39, 0.39, 0.4, null], "600 K": [0.39, 0.39, 0.4, null], "900 K": [0.4, 0.4, 0.4, null]}, "highest_power_factor_over_relaxation_time_1e10_W_per_m_K2_s": {"300 K": 2.6, "600 K": 7.2, "900 K": 13}, "doping_at_that_power_factor_per_cm3": {"300 K": 2e+19, "600 K": 6e+19, "900 K": 1e+20}, "seebeck_coefficient_at_that_power_factor_microvolt_per_K": {"300 K": -131, "600 K": -135, "900 K": -136}, "gap_of_these_bands_eV": 3.49}, "structure": {"cell": {"a": 13.942, "c": 9.289}, "sites": [["Zn", "18f", 0.0171, 0.2094, 0.0844], ["Zn", "18f", 0.0222, 0.2145, 0.4183], ["Si", "18f", 0.0155, 0.2114, 0.7504], ["O", "18f", 0.0036, 0.3219, 0.7488], ["O", "18f", 0.077, 0.2057, 0.8965], ["O", "18f", 0.082, 0.2079, 0.6068], ["O", "18f", 0.105, 0.2156, 0.25]], "relaxed_in": "r²SCAN", "starting_structure": "a measured one from the Crystallography Open Database"}, "ground_state": {"method": "r²SCAN", "program": "dft", "energy_above_hull_meV_per_atom": 0, "magnetic_order": "none"}, "notes_on_the_results": {"notes": ["The bands have a gap of 3.49 eV, against a gap of 3.49 eV without spin–orbit coupling.", "Within 0.3 eV of their bottom, the conduction bands have minima at Γ (one valley).", "A null Seebeck coefficient at one doping is where the Fermi level would lie over 0.5 eV beyond the gap, which wasn't calculated."], "on_the_method": {"known_error": "In our only tests with gaps over 1 eV in r²SCAN, on three oxides and TiCoSb, whose gaps reach 2.2 eV, it fell short of all 14 measured coefficients, typically by a third."}}, "run_times": {"this_property": ["r²SCAN+SOC single point with band energies, 3 runs (42 atoms, 3×3×3 k-mesh): from 40 s (bands at 19 k-points) to 1.9 min (bands at 47 k-points) on 16 vCPUs (AMD EPYC), summing to 3.4 min.", "BoltzTraP2, band interpolation and Boltzmann transport (42 atoms, 24 bands, 73 irreducible k-points): 4 s on 4 vCPUs (AMD EPYC).", "BoltzTraP2, band interpolation and search for valleys (42 atoms, 24 bands, 73 irreducible k-points): 2 s on 4 vCPUs (AMD EPYC).", "Together these used 55 vCPU-minutes."]}}